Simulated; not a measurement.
{"formula": "RaMg(CO3)2", "space_group": "R-3m", "property": "spin–orbit splittings at the band edges", "method": {"name": "r²SCAN with spin–orbit coupling", "program": "dft", "known_error": "In our tests on 11 semiconductors with no atom heavier than tellurium, r²SCAN's split-off energies were typically 5% under the measured ones (in Carrier and Wei, arXiv:cond-mat/0403409), while its gaps are usually too narrow, and its spin splittings have had only one test against measurement (Sakano et al., arXiv:1205.3005)."}, "notes": ["The bands, and so the gap, were made self-consistent with spin–orbit coupling, with no atom moved.", "The crystal has an inversion, which with time reversal keeps every level twofold, so no band's spins are split.", "Coordinates of k are in the reciprocal axes of the conventional cell.", "The remaining notes are on the crystal's structure and ground state.", "Nearly all the compounds of Ra from which the hull is built are copies of like elements' compounds, so a missing competing phase is likelier than usual.", "The gap in r²SCAN is typically 20 to 30% too narrow, by our tests."], "values": {"r²SCAN_gap_without_the_coupling_eV": 4.85, "r²SCAN_gap_with_the_coupling_eV": 4.85, "valence_top_at": "Γ", "conduction_bottom_at": "zone-boundary point k = (0, 0, 1.5)", "valence_spin_splitting_meV": 0, "valence_spin_splitting_coefficient_α_eV_Å": 0, "conduction_spin_splitting_meV": 0, "conduction_spin_splitting_coefficient_α_eV_Å": 0}, "structure": {"cell": {"a": 5.076, "c": 16.905}, "sites": [["Ra", "3a", 0, 0, 0], ["Mg", "3b", 0, 0, 0.5], ["C", "6c", 0, 0, 0.2382], ["O", "18h", 0.146, 0.854, 0.2404]], "relaxed_in": "r²SCAN", "starting_structure": "a guess, made by putting other elements into another crystal's structure, with its cell estimated from like compounds, by learned potentials and a fit to DFT's volumes"}, "ground_state": {"method": "r²SCAN", "program": "dft", "energy_above_hull_meV_per_atom": 0, "magnetic_order": "none"}, "notes_on_the_results": {"notes": ["Without the coupling, neither edge is a threefold level that lies clear of the other bands, so no split-off energy is given.", "The remaining notes are on the crystal's structure and ground state.", "The crystal's relaxation began in space group R-3c with 20 atoms in the primitive cell, and ended within 0.03 Å of the higher symmetry of space group R-3m."]}, "run_times": {"this_property": ["r²SCAN+SOC single point with band energies (10 atoms, 108 k-points, with a search for the band edges over many further k-points): 19 s on 16 vCPUs (AMD EPYC)."]}}